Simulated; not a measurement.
{"formula": "Na3Nd2PmTe6", "space_group": "C2/m", "property": "refractive index and optical absorption", "method": {"name": "r²SCAN+rVV10 by independent particles, moved to HSE06's gap, without excitons, local fields, phonons or spin–orbit coupling", "program": "our DFT code", "known_error": "We have no test with 4f electrons held in the core, and in our tests on 54 other crystals with direct gaps over 1.2 eV, it missed the refractive index measured below the gap by 3% on average."}, "notes": ["If p, d or f levels of Te form a band edge, spin–orbit coupling mixes them, which can brighten a weak or forbidden transition, though not one that parity forbids. The 4f electrons of Nd and Pm are held in the core, so every transition from or to them is missing, and the real crystal can absorb light below these onsets.", "The onsets share the error of HSE06's gap. In our tests on six semiconductors with 4f electrons in the core, HSE06's gap was narrower than the measured one, mostly an edge of absorption, by 0.35 eV on average and by up to 0.6.", "Coordinates of k are in the reciprocal axes of the conventional cell.", "The remaining notes are on the crystal's structure and ground state.", "Nd and Pm are calculated as trivalent, with their 4f electrons held in the core, so those moments and levels are left out. Their PAW files are pslibrary's, regenerated with an added f projector that was set by agreement with VASP.", "The gap in r²SCAN+rVV10 is typically 20 to 30% too narrow, by our tests.", "With spin–orbit coupling a gap in r²SCAN+rVV10 is usually too narrow, so it needn't be nearer the real one than the gap without.", "The ground state's values with spin–orbit coupling are our DFT code's without it, plus the changes that VASP finds in r²SCAN, since our DFT code can't add it with our PAW files that hold 4f electrons in the core."], "caution": "Some of these results are doubtful; see the notes after them.", "structure": {"cell": {"a": 7.806, "b": 13.515, "c": 7.879, "beta": 109.28}, "sites": [["Na", "2a", 0, 0, 0], ["Na", "4g", 0, 0.3328, 0], ["Nd", "4h", 0, 0.1667, 0.5], ["Pm", "2d", 0, 0.5, 0.5], ["Te", "4i", 0.2492, 0, 0.7426], ["Te", "8j", 0.2468, 0.3341, 0.7427]], "relaxed_in": "r²SCAN+rVV10", "starting_structure": "a calculated one from the Alexandria database"}, "values": {"refractive_index_at_long_wavelengths": 2.65, "electronic_permittivity": 7.03, "refractive_index_at_589_nm": 3.05, "refractive_index_at_589_nm_by_polarisation": {"perpendicular to the ab plane": 2.83, "along a": 3.16, "along b": 3.16}, "birefringence_at_long_wavelengths": 0.173, "birefringence_at_589_nm": 0.326, "abbe_number": null, "onset_of_direct_absorption_at_1_per_μm_eV": 2.67, "onset_above_band_gap_eV": 0.97, "onset_of_direct_absorption_at_10_per_μm_eV": 2.74, "direct_absorption_at_589_nm_per_μm": 0, "efficiency_of_an_ideal_solar_cell_0.5_μm_thick_by_direct_absorption_percent": 5.5}, "ground_state": {"method": "r²SCAN+rVV10", "program": "our DFT code", "energy_above_hull_meV_per_atom": 0, "magnetic_order_without_4f_moments": "none"}, "notes_on_the_results": {"notes": ["Every transition is moved up by 0.37 eV, which makes the least direct gap 2.27 eV, as in HSE06. The band gap in HSE06 is 1.71 eV, and without phonons nothing is absorbed between the two.", "The transition across r²SCAN+rVV10's least direct gap, at a point near k = (0, 0.78, 0), is forbidden or nearly so: its Kane energy 2|p|²/m is under 0.01 eV. The first transition at that point whose mean Kane energy is 1 eV or more lies 0.56 eV higher.", "Direct absorption that is under 1 per μm, but can still matter in a thick piece, begins at the least direct gap of 2.27 eV.", "The polarisations' onsets lie close together: their spread, from where one reaches 1 per μm to where all do, is 0.04 eV.", "Up to 9 eV, the mean ε₂, smoothed by 0.1 eV, has peaks of 15 at 3.0 eV and 11 at 5.1 eV.", "The mean index rises by 0.6243 from 656 to 486 nm, for an Abbe number of 3.3, which doesn't count, since the crystal absorbs at or near those wavelengths.", "Sunlight (AM1.5G) offers 22.3 mA/cm² above the band gap of 1.71 eV, of which a film 500 nm thick on a mirror, with no reflection at its front, absorbs 4.4 by direct transitions. With only the radiative loss of a perfect absorber with that gap, a film's efficiency would be 5.5%. With so indirect a gap a real film also absorbs with a phonon's help, as silicon does, and could be far more efficient.", "Spin–orbit coupling, which is left out, narrows the least direct gap by an estimated 0.13 eV, and may move the onsets by as much.", "The remaining notes are on the crystal's structure and ground state.", "The ground state's band edges weren't searched for again with spin–orbit coupling, so its gap with that may be too wide."]}, "run_times": {"this_property": ["Our DFT code, HSE06 single point with band energies (12 atoms, 36 k-points, bands at 6 k-points): 6.2 min on 16 vCPUs (Intel Xeon).", "Our DFT code, r²SCAN+rVV10 single point with independent-particle optics (12 atoms, 36 k-points, 161 bands, k·p interpolation between the k-points): 4.6 min on 4 vCPUs (Intel Xeon).", "Our DFT code, r²SCAN+rVV10 single point with independent-particle optics (12 atoms, 36 k-points, 1 k-point for the optics, 39 empty bands): 81 s on 4 vCPUs (Intel Xeon).", "Together these used 2.0 vCPU-hours."]}}